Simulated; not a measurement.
{"material": "amorphous Zr₀.₈Ta₀.₂O₂.₁ on Si", "family": "amorphous insulators on silicon, germanium and other cubic channels", "design": {"channel": "Si", "host": "Zr", "guest": "Ta", "share": 0.2, "nitrogen": 0}, "what": "one cell of amorphous Zr₀.₈Ta₀.₂O₂.₁", "formula": "Ta6Zr24O63", "method": "Quenched from the melt with the learned potential PET-MAD, which also gave the vibrations, and relaxed with its cell in r²SCAN (our DFT code). The gap with vibrations is from one snapshot, so its difference from the gap at rest is noisy. A gap is at Γ. It passes over one filled level for every 20 anions, and up to as many empty ones that are spread over fewer than ten atoms. The optical permittivity is from r²SCAN in VASP.", "check_against_measurements": {"summary": "This method failed its check, against internal photoemission from one group on 12 channels and photoemission from seven groups on silicon. Between channels, a change in the insulator's conduction edge over the channel's valence edge was 0.68 eV off (root mean square), where 0.5 was allowed and predicting no change gives 0.70. A change of insulator was 0.69 eV off for electrons, against 0.64, and 0.87 for holes, against 0.92. Without silica, both were about twice as far off as predicting no change. Against internal photoemission, the conduction edges of insulators other than silica lay 0.5 eV too low on silicon, on average, and 0.5 eV too high on germanium. Barriers for holes were 0.7 eV too high on average, and Al₂O₃'s and HfO₂'s on silicon 0.9 to 2.3 eV too high. Nine of the alloy channels weren't compared, SiGe among them. The channel's gap, which the barrier for electrons subtracts, is unchecked, as are the density, the permittivity and the bonds.", "properties": {}}, "caveats": ["By our own rule, a cell is partly crystallised if its cations' strongest Bragg peak is over half a perfect crystal's. Glassy ones have 0.15 to 0.4 of it, and some lie between.", "The hybrid's gaps of these glasses can miss those of real films by about 2 eV either way. Silica's is 9.9 eV against a measured 8.9 (Afanas'ev and Stesmans, 2000)."], "quench_ps": 13.8, "partly_crystallised": false, "density_g_cm3": 5.715, "optical_permittivity_zz": 4.388, "gap_ev": {"r2scan": 4.125, "hse06": 5.199, "dielectric_dependent_pbe0": 5.76, "dielectric_dependent_pbe0_with_vibrations": 5.445}, "cations": {"Ta": {"anions_around": 6.0, "median_bond_angstrom": 1.986}, "Zr": {"anions_around": 6.583, "median_bond_angstrom": 2.125}}, "largest_force_left_ev_angstrom": 0.042, "structure_from_learned_potential": {"lattice_angstrom": [[10.846, 0.0, 0.0], [0.0, 10.846, 0.0], [0.0, 0.0, 10.846]], "sites_fractional": [["O", 0.7133, 0.8191, 0.7803], ["Ta", 0.7731, 0.6642, 0.7072], ["O", 0.7311, 0.0802, 0.6902], ["Zr", 0.5017, 0.2664, 0.4194], ["O", 0.928, 0.1887, 0.2015], ["O", 0.3252, 0.5756, 0.2383], ["O", 0.0597, 0.3872, 0.4549], ["Zr", 0.5346, 0.3299, 0.7324], ["Zr", 0.2837, 0.8982, 0.9533], ["Zr", 0.0827, 0.6451, 0.9968], ["O", 0.0961, 0.5812, 0.6852], ["O", 0.1023, 0.17, 0.7694], ["O", 0.1746, 0.9766, 0.0831], ["Ta", 0.4653, 0.6281, 0.5579], ["O", 0.6312, 0.1238, 0.4486], ["O", 0.6723, 0.9997, 0.9465], ["O", 0.1323, 0.8726, 0.5759], ["Zr", 0.8415, 0.7914, 0.4141], ["O", 0.4163, 0.102, 0.3511], ["Zr", 0.5816, 0.9743, 0.7555], ["O", 0.2611, 0.2282, 0.0944], ["O", 0.5783, 0.2925, 0.9102], ["O", 0.888, 0.0825, 0.9239], ["O", 0.8283, 0.461, 0.2609], ["O", 0.1423, 0.1723, 0.3408], ["Zr", 0.9892, 0.4235, 0.6444], ["O", 0.7062, 0.9013, 0.4263], ["O", 0.515, 0.4901, 0.4679], ["Zr", 0.836, 0.8787, 0.9296], ["O", 0.1978, 0.9355, 0.3104], ["Zr", 0.7204, 0.4657, 0.4296], ["Zr", 0.5601, 0.8971, 0.0548], ["Zr", 0.2751, 0.0827, 0.2135], ["O", 0.6597, 0.1576, 0.1442], ["O", 0.4402, 0.7441, 0.4208], ["O", 0.9316, 0.0831, 0.5418], ["O", 0.919, 0.5691, 0.0492], ["Zr", 0.0387, 0.8681, 0.1842], ["O", 0.8063, 0.3002, 0.0144], ["Ta", 0.7781, 0.1768, 0.5414], ["O", 0.4718, 0.1414, 0.7631], ["O", 0.9571, 0.9155, 0.7711], ["Ta", 0.4301, 0.711, 0.2387], ["O", 0.3946, 0.2748, 0.5791], ["O", 0.5236, 0.8819, 0.2433], ["Zr", 0.0603, 0.7694, 0.7025], ["O", 0.9068, 0.6747, 0.8243], ["O", 0.1781, 0.7733, 0.8599], ["O", 0.3352, 0.3399, 0.3321], ["Zr", 0.8369, 0.4603, 0.9228], ["O", 0.7314, 0.6417, 0.3702], ["O", 0.8619, 0.9616, 0.1239], ["O", 0.5694, 0.6334, 0.2016], ["O", 0.1012, 0.421, 0.1841], ["Zr", 0.9713, 0.345, 0.2869], ["O", 0.4196, 0.0442, 0.0756], ["Zr", 0.7672, 0.6313, 0.1697], ["O", 0.3878, 0.7879, 0.0799], ["O", 0.8707, 0.271, 0.6735], ["O", 0.8931, 0.747, 0.5896], ["O", 0.2281, 0.5271, 0.9444], ["Zr", 0.4138, 0.2012, 0.9697], ["O", 0.8366, 0.5185, 0.5779], ["O", 0.3162, 0.6516, 0.6422], ["O", 0.9073, 0.7333, 0.243], ["O", 0.3347, 0.3181, 0.8298], ["Ta", 0.8189, 0.1266, 0.085], ["O", 0.454, 0.4937, 0.7147], ["O", 0.9871, 0.42, 0.828], ["Zr", 0.9382, 0.1002, 0.7504], ["O", 0.1456, 0.7188, 0.1441], ["Zr", 0.2802, 0.4157, 0.1569], ["Zr", 0.2633, 0.5057, 0.7611], ["O", 0.4655, 0.8895, 0.883], ["O", 0.6439, 0.3183, 0.5736], ["Zr", 0.2184, 0.2906, 0.4675], ["O", 0.9878, 0.8124, 0.0068], ["O", 0.2193, 0.1212, 0.5645], ["O", 0.5014, 0.931, 0.5995], ["O", 0.6898, 0.5083, 0.0443], ["O", 0.9655, 0.9228, 0.3577], ["Zr", 0.0999, 0.0045, 0.4549], ["O", 0.8328, 0.2995, 0.4275], ["O", 0.2841, 0.0685, 0.8633], ["O", 0.6116, 0.3575, 0.3007], ["Zr", 0.5338, 0.9543, 0.4203], ["Zr", 0.6335, 0.3477, 0.1088], ["Ta", 0.27, 0.1822, 0.7255], ["O", 0.7102, 0.7771, 0.0478], ["O", 0.7163, 0.5176, 0.7878], ["O", 0.1878, 0.3581, 0.654], ["O", 0.6185, 0.6794, 0.6126], ["O", 0.4493, 0.3552, 0.0868]]}, "structure_after_r2scan": {"lattice_angstrom": [[10.46, 0.062, -0.158], [0.062, 11.006, 0.181], [-0.158, 0.181, 10.816]], "sites_fractional": [["O", 0.7249, 0.8434, 0.7723], ["Ta", 0.7701, 0.6812, 0.7075], ["O", 0.7122, 0.093, 0.6949], ["Zr", 0.4911, 0.2541, 0.4283], ["O", 0.8622, 0.1887, 0.2147], ["O", 0.3674, 0.5466, 0.2234], ["O", 0.0537, 0.4161, 0.4521], ["Zr", 0.53, 0.3384, 0.7311], ["Zr", 0.2871, 0.8849, 0.9231], ["Zr", 0.1027, 0.636, 0.0349], ["O", 0.0854, 0.5802, 0.6806], ["O", 0.1365, 0.1816, 0.8354], ["O", 0.1877, 0.9594, 0.0634], ["Ta", 0.4499, 0.6385, 0.5636], ["O", 0.6366, 0.1142, 0.4435], ["O", 0.6846, 0.9947, 0.9676], ["O", 0.136, 0.8743, 0.5649], ["Zr", 0.8406, 0.7891, 0.4055], ["O", 0.4079, 0.1024, 0.3539], ["Zr", 0.5747, 0.9726, 0.7529], ["O", 0.3022, 0.2118, 0.1042], ["O", 0.6111, 0.3118, 0.891], ["O", 0.8891, 0.0948, 0.9033], ["O", 0.8088, 0.4513, 0.2547], ["O", 0.0929, 0.1944, 0.3678], ["Zr", 0.9782, 0.4298, 0.6383], ["O", 0.6881, 0.8862, 0.3751], ["O", 0.5161, 0.5048, 0.4817], ["Zr", 0.8595, 0.8816, 0.9234], ["O", 0.1882, 0.9613, 0.3023], ["Zr", 0.7108, 0.4656, 0.4352], ["Zr", 0.5612, 0.8602, 0.0525], ["Zr", 0.3146, 0.0429, 0.1846], ["O", 0.6279, 0.171, 0.1048], ["O", 0.4128, 0.7387, 0.411], ["O", 0.9183, 0.0624, 0.5503], ["O", 0.9269, 0.5669, 0.0527], ["Zr", 0.0478, 0.8742, 0.1892], ["O", 0.8211, 0.3042, 0.0204], ["Ta", 0.7749, 0.1713, 0.5515], ["O", 0.4747, 0.1407, 0.7917], ["O", 0.9962, 0.92, 0.7819], ["Ta", 0.3901, 0.7093, 0.2286], ["O", 0.3838, 0.2546, 0.5892], ["O", 0.4513, 0.905, 0.2334], ["Zr", 0.0756, 0.7653, 0.6971], ["O", 0.9076, 0.6954, 0.8235], ["O", 0.1864, 0.7333, 0.8661], ["O", 0.3256, 0.3351, 0.3464], ["Zr", 0.8302, 0.4667, 0.9245], ["O", 0.7348, 0.6363, 0.3641], ["O", 0.8939, 0.9761, 0.107], ["O", 0.5687, 0.7054, 0.1872], ["O", 0.1015, 0.4048, 0.1866], ["Zr", 0.9636, 0.3267, 0.2889], ["O", 0.4264, 0.0239, 0.0262], ["Zr", 0.7677, 0.635, 0.168], ["O", 0.3786, 0.7717, 0.0568], ["O", 0.8975, 0.2579, 0.6747], ["O", 0.8934, 0.7536, 0.5856], ["O", 0.2294, 0.5056, 0.9709], ["Zr", 0.4678, 0.2083, 0.9819], ["O", 0.8169, 0.5292, 0.5879], ["O", 0.2987, 0.6673, 0.6517], ["O", 0.9201, 0.7324, 0.2442], ["O", 0.3509, 0.3152, 0.8383], ["Ta", 0.8027, 0.1244, 0.0574], ["O", 0.4385, 0.5004, 0.7112], ["O", 0.9742, 0.4292, 0.8242], ["Zr", 0.9891, 0.1059, 0.7505], ["O", 0.1841, 0.7179, 0.1868], ["Zr", 0.2883, 0.393, 0.1506], ["Zr", 0.2523, 0.5086, 0.7746], ["O", 0.4845, 0.8568, 0.8751], ["O", 0.6357, 0.3114, 0.5741], ["Zr", 0.1988, 0.3012, 0.4809], ["O", 0.0092, 0.7976, 0.0185], ["O", 0.164, 0.1376, 0.5961], ["O", 0.4919, 0.9437, 0.5925], ["O", 0.6827, 0.515, 0.0517], ["O", 0.9575, 0.9266, 0.3531], ["Zr", 0.0879, 0.0142, 0.4549], ["O", 0.8346, 0.3095, 0.4458], ["O", 0.2839, 0.0024, 0.7778], ["O", 0.5991, 0.3533, 0.3178], ["Zr", 0.5219, 0.9519, 0.4129], ["Zr", 0.6628, 0.3559, 0.141], ["Ta", 0.282, 0.1734, 0.7381], ["O", 0.7368, 0.7729, 0.0328], ["O", 0.7061, 0.5442, 0.794], ["O", 0.1829, 0.3679, 0.6643], ["O", 0.5995, 0.7088, 0.6178], ["O", 0.4746, 0.3641, 0.0861]]}, "run_times": ["r²SCAN and HSE06 on the channel's crystal in our DFT code (8 atoms): 26 s on 16 vCPUs (Intel Xeon).", "melt, quench and vibrations of the glass with PET-MAD, 6 runs (93 atoms): 1,764 to 1,951 s each on 4 vCPUs (AMD EPYC).", "r²SCAN relaxation of the glass in our DFT code, 6 runs (93 atoms): 109 to 373 s each on 16 vCPUs (AMD EPYC, Intel Xeon).", "levels of the glass in our DFT code, once with HSE06 and twice with dielectric-dependent PBE0, 6 runs (93 atoms): 173 to 375 s each on 16 vCPUs (AMD EPYC).", "melt and quench of the insulator on the channel with PET-MAD, 10 runs (228 atoms): 620 to 1,123 s each on 16 vCPUs (AMD EPYC, Intel Xeon).", "r²SCAN relaxation of the stack in our DFT code, 10 runs (228 atoms): 136 to 507 s each on 16 vCPUs (AMD EPYC, Intel Xeon)."]}